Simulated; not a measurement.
{"material": "In₀.₁₈₇₅Al₀.₆₈₇₅Ga₀.₁₂₅N/GaN on Mg₀.₃₁₂₅Zn₀.₆₈₇₅O(10−10)", "family": "junctions of wurtzite nitrides and oxides", "design": {"substrate": "Mg0.3125Zn0.6875O", "face": "10-10", "first": "In0.1875Al0.6875Ga0.125N", "second": "GaN"}, "junction": "In₀.₁₈₇₅Al₀.₆₈₇₅Ga₀.₁₂₅N/GaN on Mg₀.₃₁₂₅Zn₀.₆₈₇₅O(10−10)", "substrate": "Mg0.3125Zn0.6875O", "face": "10-10", "method": "VASP. Each layer is strained to the substrate's lattice and relaxed in r²SCAN+rVV10. Its band edges are HSE06's, plus the shift that spin–orbit coupling gives the valence edge in r²SCAN. A superlattice of the two, relaxed in r²SCAN, lines them up. An alloy's conduction edge is the centre of its lowest unfolded valley.", "check_against_measurements": {"summary": "Against ten measured wurtzite junctions, all with GaN or ZnO as one side, changes in the barrier for holes were worse than predicting none. That comes from ScAlN on GaN, which missed a second-hand value (Jin et al., 2020, as quoted by Lonergan et al., 2026) by 0.79 eV. Our DFT code gives the same barrier within 0.01, and the cause is unchecked. Scandium was left out of these rules after that was seen. The other nine missed by 0.07 on average, where their measured barriers average only 0.11 and none is over 0.25, so they miss the bar too. Of four barriers for electrons, two came out at about half the measured value, and one at over twice it. Larger barriers are unchecked, and the gaps weren't scored.", "properties": {"barrier for electrons": {"bar": "missed, with only four measured junctions against the six needed, which were 0.18 eV off on barriers that average 0.33", "least_change_taken_as_resolved": "0.35 eV"}, "barrier for holes": {"bar": "missed, with an error in a change of 0.25 eV, or 0.09 without one junction with scandium, where predicting no change has 0.17 and the bar is half of that", "least_change_taken_as_resolved": "0.35 eV"}}, "failed": {"barrier for holes, counting one junction with scandium, which was then left out of the family": "an error in a change of 0.25 eV, against a bar of 0.09 and 0.17 for predicting no change"}}, "limits": "The atoms are at rest and the interfaces abrupt. Each layer is taken as coherent and uniform, whether or not it could be grown so. This method's gaps are mostly too small, by up to about 0.3 eV in cubic III–V compounds, 0.5 in cubic II–VI ones and 0.9 in ZnO, so it can close a narrow gap that is really open. An alloy's small cell can split its top valence bands without any strain, which lifts its valence edge. The small cell also mixes the valleys, so the conduction edge can lie 0.3 eV above the cell's lowest level, and is then uncertain by about 0.1. ", "definition": "A barrier is the step in energy that a carrier meets in passing from the first layer into the second, as the mean of the superlattice's two interfaces. For electrons it is the second layer's conduction edge less the first's, and for holes the first layer's valence edge less the second's.", "barriers_eV": {"HSE06": {"electrons": -0.202, "holes": -0.333}, "HSE06 with spin–orbit coupling": {"electrons": -0.202, "holes": -0.336}}, "alignment_as_calculated": "of type I, with both carriers in the second layer, though its smaller barrier is near enough to zero for the method's error to change the type", "first_layer": {"material": "In0.1875Al0.6875Ga0.125N", "cell": "one special quasirandom structure of 32 atoms", "unstrained_a_by_Vegards_law_A": 3.194, "mean_strain_in_plane_percent": 1.27, "strain_along_growth_axis_percent": -0.89, "mean_tensile_stress_in_plane_GPa": 4.2, "mean_bond_lengths_A": {"Al–N": 1.918, "Ga–N": 1.971, "In–N": 2.11}, "band_gap_eV": {"HSE06": 3.587, "HSE06 with spin–orbit coupling": 3.59}, "HSE06_valleys_above_conduction_edge_eV": {"Γ": [0.0], "U": [1.84, 1.78, 1.86], "K": [2.35], "M": [2.78, 2.55, 2.76]}, "r2SCAN_splitting_of_top_two_valence_bands_by_strain_and_the_cells_low_symmetry_eV": 0.144, "structure_before_relaxing": {"cell_A": [[10.418, 0.0, 0.0], [0.0, 6.46, 0.0], [0.0, -3.23, 5.49]], "symbols": ["Al", "N", "In", "N", "In", "N", "Al", "N", "Al", "N", "Al", "N", "Al", "N", "Al", "N", "Al", "N", "Al", "N", "Ga", "N", "Al", "N", "In", "N", "Al", "N", "Ga", "N", "Al", "N"], "positions_A": [[1.302, 0.0, 1.83], [3.256, 0.0, 1.83], [3.907, 1.615, 0.915], [0.651, 1.615, 0.915], [1.302, -1.615, 4.575], [3.256, -1.615, 4.575], [3.907, 0.0, 3.66], [0.651, 0.0, 3.66], [1.302, 3.23, 1.83], [3.256, 3.23, 1.83], [3.907, 4.845, 0.915], [0.651, 4.845, 0.915], [1.302, 1.615, 4.575], [3.256, 1.615, 4.575], [3.907, 3.23, 3.66], [0.651, 3.23, 3.66], [6.511, 0.0, 1.83], [8.465, 0.0, 1.83], [9.116, 1.615, 0.915], [5.86, 1.615, 0.915], [6.511, -1.615, 4.575], [8.465, -1.615, 4.575], [9.116, 0.0, 3.66], [5.86, 0.0, 3.66], [6.511, 3.23, 1.83], [8.465, 3.23, 1.83], [9.116, 4.845, 0.915], [5.86, 4.845, 0.915], [6.511, 1.615, 4.575], [8.465, 1.615, 4.575], [9.116, 3.23, 3.66], [5.86, 3.23, 3.66]]}, "structure_after_relaxing": {"cell_A": [[10.418, 0.0, 0.0], [0.0, 6.46, 0.0], [0.0, -3.23, 5.483]], "symbols": ["Al", "N", "In", "N", "In", "N", "Al", "N", "Al", "N", "Al", "N", "Al", "N", "Al", "N", "Al", "N", "Al", "N", "Ga", "N", "Al", "N", "In", "N", "Al", "N", "Ga", "N", "Al", "N"], "positions_A": [[1.243, -0.004, 1.85], [3.143, -0.122, 1.913], [3.918, 1.6, 0.961], [0.621, 1.6, 1.062], [1.274, -1.601, 4.539], [3.391, -1.602, 4.422], [3.911, 0.005, 3.641], [0.557, 0.143, 3.6], [1.234, 3.228, 1.843], [3.166, 3.354, 1.895], [3.808, 4.865, 0.927], [0.671, 4.853, 0.912], [1.282, 1.607, 4.556], [3.235, 1.605, 4.553], [3.868, 3.227, 3.66], [0.61, 3.089, 3.616], [6.552, -0.022, 1.817], [8.484, -0.035, 1.816], [9.13, 1.587, 0.932], [6.041, 1.493, 0.892], [6.548, -1.629, 4.536], [8.571, -1.629, 4.546], [9.086, 0.018, 3.647], [5.863, 0.011, 3.61], [6.57, 3.288, 1.813], [8.697, 3.238, 1.812], [9.171, 4.852, 0.904], [5.735, 4.995, 0.893], [6.486, 1.631, 4.574], [8.488, 1.615, 4.573], [9.148, 3.196, 3.661], [5.767, 3.223, 3.752]]}}, "second_layer": {"material": "GaN", "cell": "four atoms", "unstrained_a_by_Vegards_law_A": 3.182, "mean_strain_in_plane_percent": 1.02, "strain_along_growth_axis_percent": -0.72, "mean_tensile_stress_in_plane_GPa": 3.9, "mean_bond_lengths_A": {"Ga–N": 1.955}, "band_gap_eV": {"HSE06": 3.052, "HSE06 with spin–orbit coupling": 3.052}, "HSE06_valleys_above_conduction_edge_eV": {"Γ": [0.0], "U": [2.27, 2.16, 2.27], "M": [3.36, 2.95, 3.36], "K": [3.2]}, "r2SCAN_splitting_of_top_two_valence_bands_eV": 0.108, "structure_before_relaxing": {"cell_A": [[5.209, 0.0, 0.0], [0.0, 3.23, 0.0], [0.0, -1.615, 2.739]], "symbols": ["Ga", "N", "Ga", "N"], "positions_A": [[1.302, 0.0, 1.826], [3.256, 0.0, 1.826], [3.907, 1.615, 0.913], [0.651, 1.615, 0.913]]}, "structure_after_relaxing": {"cell_A": [[5.209, 0.0, 0.0], [0.0, 3.23, 0.0], [0.0, -1.615, 2.736]], "symbols": ["Ga", "N", "Ga", "N"], "positions_A": [[1.298, 0.0, 1.82], [3.259, 0.0, 1.812], [3.903, 1.615, 0.915], [0.655, 1.615, 0.924]]}}, "superlattice_before_relaxing": {"cell_A": [[10.418, 0.0, 0.0], [0.0, 6.46, 0.0], [0.0, 0.0, 21.909]], "symbols": ["Al", "N", "In", "N", "In", "N", "Al", "N", "Al", "N", "Al", "N", "Al", "N", "Al", "N", "Al", "N", "Al", "N", "Ga", "N", "Al", "N", "In", "N", "Al", "N", "Ga", "N", "Al", "N", "Al", "N", "In", "N", "In", "N", "Al", "N", "Al", "N", "Al", "N", "Al", "N", "Al", "N", "Al", "N", "Al", "N", "Ga", "N", "Al", "N", "In", "N", "Al", "N", "Ga", "N", "Al", "N", "Ga", "N", "Ga", "N", "Ga", "N", "Ga", "N", "Ga", "N", "Ga", "N", "Ga", "N", "Ga", "N", "Ga", "N", "Ga", "N", "Ga", "N", "Ga", "N", "Ga", "N", "Ga", "N", "Ga", "N", "Ga", "N", "Ga", "N", "Ga", "N", "Ga", "N", "Ga", "N", "Ga", "N", "Ga", "N", "Ga", "N", "Ga", "N", "Ga", "N", "Ga", "N", "Ga", "N", "Ga", "N", "Ga", "N", "Ga", "N", "Ga", "N", "Ga", "N"], "positions_A": [[1.243, 6.456, 1.85], [3.143, 6.338, 1.913], [3.918, 1.6, 0.961], [0.621, 1.6, 1.062], [1.274, 4.859, 4.539], [3.391, 4.858, 4.422], [3.911, 0.005, 3.641], [0.557, 0.143, 3.6], [1.234, 3.228, 1.843], [3.166, 3.354, 1.895], [3.808, 4.865, 0.927], [0.671, 4.853, 0.912], [1.282, 1.607, 4.556], [3.235, 1.605, 4.553], [3.868, 3.227, 3.66], [0.61, 3.089, 3.616], [6.552, 6.438, 1.817], [8.484, 6.425, 1.816], [9.13, 1.587, 0.932], [6.041, 1.493, 0.892], [6.548, 4.831, 4.536], [8.571, 4.831, 4.546], [9.086, 0.018, 3.647], [5.863, 0.011, 3.61], [6.57, 3.288, 1.813], [8.697, 3.238, 1.812], [9.171, 4.852, 0.904], [5.735, 4.995, 0.893], [6.486, 1.631, 4.574], [8.488, 1.615, 4.573], [9.148, 3.196, 3.661], [5.767, 3.223, 3.752], [1.243, 3.226, 7.333], [3.143, 3.108, 7.396], [3.918, 4.83, 6.444], [0.621, 4.83, 6.545], [1.274, 1.629, 10.022], [3.391, 1.628, 9.905], [3.911, 3.235, 9.124], [0.557, 3.373, 9.083], [1.234, 6.458, 7.326], [3.166, 0.124, 7.378], [3.808, 1.635, 6.41], [0.671, 1.623, 6.395], [1.282, 4.837, 10.039], [3.235, 4.835, 10.036], [3.868, 6.457, 9.143], [0.61, 6.319, 9.099], [6.552, 3.208, 7.3], [8.484, 3.195, 7.299], [9.13, 4.817, 6.415], [6.041, 4.723, 6.375], [6.548, 1.601, 10.019], [8.571, 1.601, 10.029], [9.086, 3.248, 9.13], [5.863, 3.241, 9.093], [6.57, 0.058, 7.296], [8.697, 0.008, 7.295], [9.171, 1.622, 6.387], [5.735, 1.765, 6.376], [6.486, 4.861, 10.057], [8.488, 4.845, 10.056], [9.148, 6.426, 9.144], [5.767, 6.453, 9.235], [1.298, -0.0, 12.786], [3.259, -0.0, 12.778], [3.903, 1.615, 11.882], [0.655, 1.615, 11.89], [1.298, 4.845, 15.522], [3.259, 4.845, 15.513], [3.903, -0.0, 14.617], [0.655, -0.0, 14.626], [1.298, 3.23, 18.258], [3.259, 3.23, 18.249], [3.903, 4.845, 17.353], [0.655, 4.845, 17.362], [1.298, 1.615, 20.994], [3.259, 1.615, 20.985], [3.903, 3.23, 20.089], [0.655, 3.23, 20.098], [1.298, 3.23, 12.786], [3.259, 3.23, 12.778], [3.903, 4.845, 11.882], [0.655, 4.845, 11.89], [1.298, 1.615, 15.522], [3.259, 1.615, 15.513], [3.903, 3.23, 14.617], [0.655, 3.23, 14.626], [1.298, -0.0, 18.258], [3.259, -0.0, 18.249], [3.903, 1.615, 17.353], [0.655, 1.615, 17.362], [1.298, 4.845, 20.994], [3.259, 4.845, 20.985], [3.903, -0.0, 20.089], [0.655, -0.0, 20.098], [6.508, -0.0, 12.786], [8.468, -0.0, 12.778], [9.112, 1.615, 11.882], [5.864, 1.615, 11.89], [6.508, 4.845, 15.522], [8.468, 4.845, 15.513], [9.112, -0.0, 14.617], [5.864, -0.0, 14.626], [6.508, 3.23, 18.258], [8.468, 3.23, 18.249], [9.112, 4.845, 17.353], [5.864, 4.845, 17.362], [6.508, 1.615, 20.994], [8.468, 1.615, 20.985], [9.112, 3.23, 20.089], [5.864, 3.23, 20.098], [6.508, 3.23, 12.786], [8.468, 3.23, 12.778], [9.112, 4.845, 11.882], [5.864, 4.845, 11.89], [6.508, 1.615, 15.522], [8.468, 1.615, 15.513], [9.112, 3.23, 14.617], [5.864, 3.23, 14.626], [6.508, -0.0, 18.258], [8.468, -0.0, 18.249], [9.112, 1.615, 17.353], [5.864, 1.615, 17.362], [6.508, 4.845, 20.994], [8.468, 4.845, 20.985], [9.112, -0.0, 20.089], [5.864, -0.0, 20.098]]}, "superlattice_after_relaxing": {"cell_A": [[10.418, 0.0, 0.0], [0.0, 6.46, 0.0], [0.0, 0.0, 21.909]], "symbols": ["Al", "N", "In", "N", "In", "N", "Al", "N", "Al", "N", "Al", "N", "Al", "N", "Al", "N", "Al", "N", "Al", "N", "Ga", "N", "Al", "N", "In", "N", "Al", "N", "Ga", "N", "Al", "N", "Al", "N", "In", "N", "In", "N", "Al", "N", "Al", "N", "Al", "N", "Al", "N", "Al", "N", "Al", "N", "Al", "N", "Ga", "N", "Al", "N", "In", "N", "Al", "N", "Ga", "N", "Al", "N", "Ga", "N", "Ga", "N", "Ga", "N", "Ga", "N", "Ga", "N", "Ga", "N", "Ga", "N", "Ga", "N", "Ga", "N", "Ga", "N", "Ga", "N", "Ga", "N", "Ga", "N", "Ga", "N", "Ga", "N", "Ga", "N", "Ga", "N", "Ga", "N", "Ga", "N", "Ga", "N", "Ga", "N", "Ga", "N", "Ga", "N", "Ga", "N", "Ga", "N", "Ga", "N", "Ga", "N", "Ga", "N", "Ga", "N", "Ga", "N", "Ga", "N", "Ga", "N"], "positions_A": [[1.253, 6.475, 1.838], [3.146, 6.347, 1.929], [3.862, 1.601, 0.92], [0.676, 1.606, 0.935], [1.272, 4.863, 4.515], [3.393, 4.86, 4.436], [3.915, 0.011, 3.653], [0.559, 0.163, 3.585], [1.246, 3.222, 1.827], [3.173, 3.355, 1.905], [3.835, 4.874, 0.973], [0.644, 4.861, 0.993], [1.288, 1.611, 4.554], [3.239, 1.608, 4.563], [3.875, 3.227, 3.669], [0.614, 3.079, 3.599], [6.545, 6.448, 1.824], [8.481, 6.448, 1.834], [9.161, 1.593, 0.945], [5.981, 1.473, 0.874], [6.549, 4.835, 4.539], [8.578, 4.835, 4.541], [9.087, 0.028, 3.652], [5.863, 0.014, 3.617], [6.56, 3.259, 1.796], [8.694, 3.226, 1.83], [9.159, 4.859, 0.96], [5.75, 5.001, 0.902], [6.489, 1.63, 4.58], [8.489, 1.618, 4.572], [9.148, 3.194, 3.666], [5.775, 3.224, 3.75], [1.244, 3.217, 7.322], [3.142, 3.09, 7.41], [3.908, 4.831, 6.466], [0.632, 4.832, 6.535], [1.299, 1.631, 10.046], [3.43, 1.629, 10.037], [3.913, 3.213, 9.135], [0.555, 3.351, 9.069], [1.238, 6.468, 7.321], [3.171, 0.141, 7.403], [3.815, 1.633, 6.415], [0.67, 1.622, 6.384], [1.281, 4.832, 9.993], [3.224, 4.827, 9.964], [3.87, 6.471, 9.173], [0.609, 6.338, 9.092], [6.55, 3.205, 7.29], [8.484, 3.197, 7.268], [9.134, 4.822, 6.402], [6.034, 4.73, 6.382], [6.498, 1.626, 10.058], [8.512, 1.605, 9.958], [9.081, 3.239, 9.086], [5.848, 3.231, 9.074], [6.563, 0.054, 7.334], [8.693, 0.011, 7.269], [9.169, 1.623, 6.372], [5.739, 1.754, 6.381], [6.5, 4.822, 10.05], [8.473, 4.843, 9.953], [9.143, 6.437, 9.11], [5.762, 6.447, 9.289], [1.294, -0.024, 12.801], [3.263, -0.006, 12.757], [3.946, 1.616, 11.893], [0.598, 1.612, 12.033], [1.299, 4.844, 15.543], [3.26, 4.844, 15.496], [3.903, -0.004, 14.603], [0.655, -0.016, 14.641], [1.299, 3.236, 18.272], [3.264, 3.247, 18.233], [3.907, 4.845, 17.328], [0.652, 4.844, 17.374], [1.261, 1.614, 20.975], [3.201, 1.617, 20.829], [3.902, 3.256, 20.074], [0.649, 3.253, 20.112], [1.292, 3.246, 12.808], [3.258, 3.229, 12.765], [3.884, 4.837, 11.834], [0.684, 4.839, 11.81], [1.295, 1.613, 15.525], [3.259, 1.613, 15.503], [3.902, 3.231, 14.606], [0.656, 3.243, 14.645], [1.297, -0.005, 18.266], [3.258, -0.014, 18.224], [3.9, 1.617, 17.348], [0.658, 1.617, 17.373], [1.299, 4.85, 21.04], [3.271, 4.853, 21.056], [3.9, -0.018, 20.06], [0.648, -0.019, 20.104], [6.509, -0.019, 12.78], [8.468, -0.023, 12.756], [9.078, 1.611, 11.868], [5.907, 1.625, 11.912], [6.511, 4.842, 15.522], [8.47, 4.843, 15.519], [9.113, -0.007, 14.608], [5.867, -0.003, 14.621], [6.507, 3.233, 18.267], [8.469, 3.231, 18.28], [9.112, 4.843, 17.365], [5.868, 4.84, 17.356], [6.556, 1.589, 20.961], [8.524, 1.613, 21.057], [9.109, 3.244, 20.131], [5.876, 3.235, 20.12], [6.515, 3.24, 12.802], [8.472, 3.244, 12.759], [9.122, 4.84, 11.823], [5.854, 4.825, 11.886], [6.509, 1.614, 15.52], [8.474, 1.613, 15.514], [9.115, 3.232, 14.61], [5.865, 3.23, 14.631], [6.51, -0.002, 18.237], [8.472, -0.002, 18.272], [9.114, 1.617, 17.367], [5.865, 1.621, 17.359], [6.492, 4.88, 21.007], [8.475, 4.848, 21.088], [9.111, -0.013, 20.12], [5.868, 0.001, 20.058]]}, "run_times": ["r²SCAN+rVV10 relaxation of a strained layer in VASP, 2 runs (4 to 32 atoms): 106 to 2,083 s each on 16 vCPUs (Intel Xeon).", "r²SCAN and HSE06 levels of a strained layer in VASP, 2 runs (4 to 32 atoms): 256 to 1,402 s each on 16 vCPUs (Intel Xeon).", "r²SCAN levels of a strained layer, without and with spin–orbit coupling, in VASP, 2 runs (4 to 32 atoms): 49 to 507 s each on 16 vCPUs (AMD EPYC, Intel Xeon).", "r²SCAN relaxation of the superlattice in VASP (128 atoms): 2,312 s on 60 vCPUs (AMD EPYC)."]}